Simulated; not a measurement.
{"property": "core-level binding energies and their shifts (XPS)", "surface": "α-cristobalite SiO₂(101) with 4.9 single silanols per nm²", "species": "tBuCOOH (pivalic acid), adsorbed whole. No atom of it is within bonding distance of the surface. It donates 1 hydrogen bond and accepts 2 hydrogen bonds.", "structure_from": "r²SCAN+rVV10 in our DFT code relaxed it, after a search with a learned potential. It's the lowest structure found in which the adsorbate stays whole, and its reactions, which may lead lower, weren't searched for. In that functional it lies at -1.06 eV from the clean slab and the free adsorbate.", "series": ["Core levels after adsorption of the carboxylic acids, RCOOH, on α-cristobalite SiO₂(101) with 4.9 single silanols per nm², changing the group R", "Core levels after adsorption of tBuCOOH on hydroxylated crystalline oxides, changing the oxide", "Core levels after adsorption of tBuCOOH on the metals, nitrides and oxides that meet in selective deposition, changing the surface"], "slab": "The slab was cut from the bulk crystal, with two sheets of tetrahedra. Its lowest layers are held at the bulk's places, and their cut bonds are capped with H. Its top was annealed with the learned potential PET-MAD-S 1.6, and r²SCAN+rVV10 then chose among several forms. Here its cell has 66 O, 32 Si, 26 H and 5 C in all, on 1.63 nm², which makes 0.61 of the added species per nm².", "definition": "A binding energy is the energy that takes one electron out of that atom's core shell, with the other electrons relaxed and the nuclei held, as in the main line of an X-ray photoelectron spectrum (XPS). It counts from the clean face's vacuum level, with the substrate's own lines held where they are on the clean face, as spectra are aligned in practice. A measured spectrum counts from the sample's Fermi level, and so lies several eV lower, so it's the distances between the lines here, the substrate's included, that compare with one. A shift is this line less the other, so that a positive one is a higher binding energy. Its initial-state part is the change in the depth of the shell's Kohn–Sham level without a hole, and its final-state part is the rest, which is negative where the hole is better screened. Satellites, multiplets and vibrations are left out.", "method": "Plane-wave PAW DFT in VASP 6.6.1, in r²SCAN, HSE06 and PBEsol, all on that one structure, with a cutoff of 450 eV, real-space projectors, Gaussian smearing of 0.05 eV, the Γ point, and the Coulomb kernel cut off across the vacuum. The PAW files are O, Si_GW, H and C. Each energy is the difference of two self-consistent total energies, with and without the hole (ΔSCF). The hole is spherical and has no spin, and the rest of the core is frozen. The runs have no spin. The electron leaves the slab. Our own classical correction turns the thin slab, with a hole in every cell, into a thick solid with one hole. It treats the hole as a charge in a layered dielectric (after Komsa and Pasquarello, Phys. Rev. Lett. 110, 095505, 2013), whose permittivity is the slab's own answer to a field in r²SCAN. With a hole the bands' fillings are held, with few or no empty bands, so VASP's warnings of too few bands and of their order are expected. The energy is minimised until a step gains under 3 meV, or for at most 16 steps (twice, if those still gain over 30), in PBEsol from the ground state's orbitals, and then in each other functional from the last one's. That aims at the state which grows out of the ground state, though where the hole pulls an empty level down, electrons can drift into it. Charges are Bader's, from critic2, and count the hole's own. They're only a rough guide to a shift, since a hole makes its atom's basin swell, and the border between two atoms of one element moves easily. So a species' gain of Bader electrons overstates what the hole draws from the slab, most of all where its atom is bonded to the surface. A bond here is a distance within about 0.4 Å of the sum of two covalent radii.", "scale": "The calculation gives only differences, so each functional is made to match one measured line of each element, which no shift depends on: O 1s at 539.9 eV in H2O gas (as given by Ozaki et al., 2016); C 1s at 290.84 eV in CH4 gas (as given by Wang and Chong, 2025); Si 2p3/2 at 107.1 eV in SiH4 gas (our estimate from the 107.3 eV that Ozaki et al., 2016 give for Si 2p, which we take for the doublet's centre).", "known_errors": "Our lab check was on OH, water and small molecules on oxides, half of them on TiO₂. r²SCAN missed 14 measured shifts between two lines of one element in one sample by 0.30 eV on average, or 11% of their mean size (HSE06 by 0.31 eV and PBEsol by 0.29 eV), and by 1.1 at most, and had the right sign in 14 of the 14 of 0.2 eV or more. It missed 4 distances between lines of unlike elements by 0.34 eV on average, or 0.16% (HSE06 by 0.26 eV and PBEsol by 0.53 eV), and by 0.5 at most. That met our own marks. It had no case like this one, with such a species on this sort of substrate, so these values' errors may be larger. On the molecules by which we chose the PAW files, r²SCAN's shifts differed on average from those of all-electron PySCF, whose whole core relaxes, by 0.03 eV for O (2%; 8 molecules; 0.05 eV in the final-state part alone), 0.05 eV for C (1%; 10 molecules; 0.03 eV in the final-state part alone) and 0.18 eV for Si (7%; 6 molecules; 0.11 eV in the final-state part alone). In tests on a few insulators and semiconductors, a line moved by 0.03 eV on average and 0.16 at most with the holes twice as far apart, at the same coverage (21 holes, in PBEsol); by 0.03 eV on average and 0.10 at most with a thicker slab (9 holes, in PBEsol); by 0.01 eV on average and 0.08 at most with a finer k-mesh (15 holes, in PBEsol); by 0.03 eV on average and 0.13 at most with a cutoff of 600 eV and exact projectors (9 holes, in r²SCAN). Between our thin slabs of one compound, the distance of the substrate's own lines from each other varies by up to about 0.4 eV (0.7 in SrTiO₃). No shift of a surface species from a free molecule was checked against measurements, and such a one also has the error of the face's vacuum level. The lines are for this coverage, and include the field of the species in the other cells. In three PBEsol tests outside metals, a quarter of the coverage moved a line by 0.14 to 0.37 eV, or 14 to 27% of the species' change to the vacuum level. A line also depends on its structure: bonds 0.02 Å shorter moved one molecule's Hf 4f by 0.22 eV.", "substrate": {"about": "Its own lines are of a hole on one atom near the clean slab's middle, which is only 4 Å under its outermost atoms, moved by their initial-state shifts to the mean of that element's atoms there.", "binding_energy_eV": {"Si 2p3/2": {"r²SCAN": 108.64, "HSE06": 108.69, "PBEsol": 108.4}, "O 1s": {"r²SCAN": 537.97, "HSE06": 537.95, "PBEsol": 537.94}}, "electronic_permittivity_in_the_slab's_middle_in_r²SCAN": 2.2, "change_of_the_vacuum_level_from_the_clean_face's_in_r²SCAN_eV": -0.34}, "lines": [{"line": "O 1s", "atom": "O1", "which_is": "O in tBuCOOH (which has no bond to the surface), bonded to C", "atoms_like_it_with_itself": 1, "bond_lengths_ang": {"C": [1.23]}, "hydrogen_bonds": ["accepted from O, 1.68 Å from the H", "accepted from O, 1.84 Å from the H"], "height_over_the_clean_face's_outermost_heavy_atom_ang": 1.2, "binding_energy_eV": {"r²SCAN": 538.01, "HSE06": 537.99, "PBEsol": 538.05}, "shifts": [{"from": "the substrate's own line", "eV": {"r²SCAN": 0.04, "HSE06": 0.04, "PBEsol": 0.11}, "initial-state_part_in_r²SCAN_eV": 0.12, "final-state_part_in_r²SCAN_eV": -0.08}, {"from": "free tBuCOOH's O bonded to C", "eV": {"r²SCAN": 0.17, "HSE06": 0.15, "PBEsol": 0.14}, "initial-state_part_in_r²SCAN_eV": 1.09, "final-state_part_in_r²SCAN_eV": -0.92}], "in_r²SCAN": {"bader_charge_without_and_with_the_hole_e": [-1.25, -0.71], "species'_gain_of_bader_electrons_with_the_hole": 0.1, "correction_for_the_hole's_images_already_included_eV": 2.23}}, {"line": "C 1s", "atom": "C2", "which_is": "C in tBuCOOH (which has no bond to the surface), bonded to 2 O and C", "atoms_like_it_with_itself": 1, "bond_lengths_ang": {"O": [1.23, 1.31], "C": [1.52]}, "height_over_the_clean_face's_outermost_heavy_atom_ang": 1.7, "binding_energy_eV": {"r²SCAN": 294.72, "HSE06": 294.99, "PBEsol": 294.57}, "shifts": [{"from": "free tBuCOOH's C bonded to 2 O and C", "eV": {"r²SCAN": 0.14, "HSE06": 0.16, "PBEsol": 0.07}, "initial-state_part_in_r²SCAN_eV": 1.03, "final-state_part_in_r²SCAN_eV": -0.89}], "in_r²SCAN": {"bader_charge_without_and_with_the_hole_e": [1.58, 0.49], "species'_gain_of_bader_electrons_with_the_hole": 0.1, "correction_for_the_hole's_images_already_included_eV": 2.27}}, {"line": "O 1s", "atom": "O3", "which_is": "O in tBuCOOH (which has no bond to the surface), bonded to H and C", "atoms_like_it_with_itself": 1, "bond_lengths_ang": {"H": [0.99], "C": [1.31]}, "hydrogen_bonds": ["donated to O, 1.69 Å from the H"], "height_over_the_clean_face's_outermost_heavy_atom_ang": 1.6, "binding_energy_eV": {"r²SCAN": 539.37, "HSE06": 539.38, "PBEsol": 539.32}, "shifts": [{"from": "the substrate's own line", "eV": {"r²SCAN": 1.39, "HSE06": 1.43, "PBEsol": 1.38}, "initial-state_part_in_r²SCAN_eV": 1.14, "final-state_part_in_r²SCAN_eV": 0.25}, {"from": "free tBuCOOH's O bonded to H and C", "eV": {"r²SCAN": -0.46, "HSE06": -0.46, "PBEsol": -0.51}, "initial-state_part_in_r²SCAN_eV": 0.51, "final-state_part_in_r²SCAN_eV": -0.97}], "in_r²SCAN": {"bader_charge_without_and_with_the_hole_e": [-1.23, -0.76], "species'_gain_of_bader_electrons_with_the_hole": 0.1, "correction_for_the_hole's_images_already_included_eV": 2.23}}, {"line": "C 1s", "atom": "C4", "which_is": "C in tBuCOOH (which has no bond to the surface), bonded to 3 H and C", "atoms_like_it_with_itself": 3, "bond_lengths_ang": {"H": [1.09, 1.09, 1.09], "C": [1.53]}, "height_over_the_clean_face's_outermost_heavy_atom_ang": 3.8, "binding_energy_eV": {"r²SCAN": 290.58, "HSE06": 290.61, "PBEsol": 290.55}, "shifts": [{"from": "free tBuCOOH's C bonded to 3 H and C", "eV": {"r²SCAN": -0.11, "HSE06": -0.1, "PBEsol": -0.15}, "initial-state_part_in_r²SCAN_eV": 0.38, "final-state_part_in_r²SCAN_eV": -0.49}], "in_r²SCAN": {"bader_charge_without_and_with_the_hole_e": [0.09, -1.09], "species'_gain_of_bader_electrons_with_the_hole": 0.05, "range_of_the_like_atoms'_initial-state_shifts_from_this_one_eV": [-0.07, 0.03], "correction_for_the_hole's_images_already_included_eV": 2.43}}, {"line": "C 1s", "atom": "C5", "which_is": "C in tBuCOOH (which has no bond to the surface), bonded to 4 C", "atoms_like_it_with_itself": 1, "bond_lengths_ang": {"C": [1.52, 1.53, 1.53, 1.54]}, "height_over_the_clean_face's_outermost_heavy_atom_ang": 2.6, "binding_energy_eV": {"r²SCAN": 291.23, "HSE06": 291.33, "PBEsol": 291.3}, "shifts": [{"from": "free tBuCOOH's C bonded to 4 C", "eV": {"r²SCAN": -0.06, "HSE06": -0.06, "PBEsol": -0.11}, "initial-state_part_in_r²SCAN_eV": 0.55, "final-state_part_in_r²SCAN_eV": -0.61}], "in_r²SCAN": {"bader_charge_without_and_with_the_hole_e": [0.09, -1.0], "species'_gain_of_bader_electrons_with_the_hole": 0.06, "correction_for_the_hole's_images_already_included_eV": 2.33}}], "agreement_of_the_functionals": {"shifts_whose_sign_they_agree_on": 4, "shifts_whose_sign_they_disagree_on": 0, "other_shifts_within_0.1_eV_of_zero_in_one_or_more": 3, "their_mean_span": "0.06 eV, or 16% of the shifts' mean size"}, "clean_face's_top_atoms'_binding_energies_in_r²SCAN_eV": ["O bonded to H and Si, 0.3 Å deep: 538.52", "O bonded to 2 Si, 1.3 Å deep: 538.13", "O bonded to 2 Si, 1.9 Å deep: 538.04", "O bonded to 2 Si, 2.9 Å deep: 537.98"], "structure": {"about": "In Å, with z along the outward normal. The atoms with lines are numbered, and the rest of the species and the slab's nearest atoms follow.", "cell_ang": [[12.857, 0.0, 0.0], [-2.052, 12.692, 0.0], [0.0, 0.0, 23.0]], "atoms": ["O1 0.00 0.00 0.00", "C2 -0.36 -1.05 0.53", "O3 0.29 -2.18 0.36", "C4 -1.34 -2.07 2.59", "C5 -1.61 -1.17 1.38", "C -2.08 0.21 1.83", "C -2.69 -1.83 0.49", "H -0.55 -1.65 3.22", "H -1.03 -3.07 2.29", "H -2.24 -2.15 3.19", "H -2.96 0.10 2.47", "H -1.30 0.72 2.40", "H -2.36 0.84 0.98", "H -2.39 -2.82 0.17", "H -3.61 -1.91 1.07", "H -2.90 -1.22 -0.39", "H 1.05 -2.05 -0.27", "H -1.11 0.90 -0.88", "O 2.25 -2.09 -1.45", "H 1.41 0.89 -0.78", "H 3.16 -1.88 -1.19", "O -1.67 1.30 -1.58", "O -2.04 -3.26 -2.51", "O 2.10 1.51 -1.06", "O -3.64 -4.98 -1.18", "Si 2.04 -2.69 -2.96", "O 0.48 -3.03 -3.17", "O -0.91 -0.87 -2.97", "O -3.25 0.07 -3.36", "Si -3.31 -4.26 -2.60", "Si -1.75 0.51 -3.00", "H -3.32 -5.89 -1.06", "H -1.66 3.58 -1.12"]}, "run_times": ["the ground state of a slab in VASP, in PBEsol and then r²SCAN and then HSE06, with its answer to a field (129 atoms): 1,316 s on 16 vCPUs (AMD EPYC).", "a core hole of a slab in VASP, in PBEsol and then r²SCAN and then HSE06, 5 runs (129 atoms): 585 to 902 s each on 16 vCPUs (AMD EPYC, Intel Xeon)."]}